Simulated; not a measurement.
{"formula": "Ti3Ta3Sn2", "space_group": "R32", "property": "Mössbauer parameters", "of": {"nucleus": "119Sn"}, "method": {"name": "r²SCAN", "program": "dft", "known_error": "In our tests its isomer shifts missed 27 measured ones by 0.12 mm/s on average, and its splittings were typically a quarter off, and too large for tin(II)."}, "notes": ["The parameters are for atoms at rest. Velocities are for the γ ray of 23.87 keV. The splitting has the sign of eQVzz, for the excited level's tabulated quadrupole moment Q of −132 mb (Stone, IAEA, INDC(NDS)-0833, 2021).", "The hyperfine field rests on the calculated magnetic order, leaves out its orbital and dipolar parts, and isn't given as a value. At Sb in Pd₂MnSb it was 15% too large (Phys. Rev. C 13, OSTI 7362589).", "The isomer shift is against CaSnO₃ or SnO₂, from the density at the nucleus by a straight line that is fitted to the measured shifts of 27 sites. How well it ranks similar crystals hasn't been tested.", "Spin–orbit coupling is left out, which can move the gradients at and beside Ta and Sn. In our tests it moved some heavy elements' by next to nothing, and Bi's in Bi₂Se₃ by over half.", "The gradients are those of the magnetic state, whose order, uneven filling of the orbitals or slight distortion can give a site a gradient or an asymmetry that the structure's symmetry forbids."], "caution": "The crystal's structure or ground state is in some doubt; see the notes after the results.", "values": {"sites": {"Sn": {"isomer_shift_mm_per_s": 1.39, "quadrupole_splitting_mm_per_s": -0.03, "Vzz_1e21_V_per_m2": 0.35, "asymmetry": 0, "Vzz_axis": "along c", "contact_hyperfine_field_T": null}}}, "structure": {"cell": {"a": 7.398, "c": 9.222}, "sites": [["Ti", "9d", 0.7423, 0, 0], ["Ta", "9e", 0.2374, 0, 0.5], ["Sn", "6c", 0, 0, 0.2418]], "relaxed_in": "r²SCAN", "starting_structure": "a calculated one from the Open Quantum Materials Database"}, "ground_state": {"method": "r²SCAN", "program": "dft", "energy_above_hull_meV_per_atom": 64, "magnetic_order": "ferromagnetic"}, "notes_on_the_results": {"notes": ["At Sn the calculation gives a contact hyperfine field of −14.0 T, counted as positive along the crystal's net spin moment.", "By Löwdin's projections, Sn's valence shell holds 1.29 s and 3.29 p electrons, of which the p orbital along the axis of Vzz holds 1.09 electrons, and the two across it 1.10 each on average. These counts move charge from anions to cations, so they compare only between sites with like neighbours, and to about 0.03 electron. In our tests an imbalance of under 0.2 electron followed the gradient poorly. In a few test crystals an s electron was worth about +3.6 mm/s of shift, and a p electron −0.4.", "The remaining notes are on the crystal's structure and ground state.", "DFT often gives a metal weak moments that the real one lacks, so this one's may not be real."]}, "run_times": {"this_property": ["r²SCAN single point with electric field gradients, 2 runs (8 atoms, spin-polarised): 48 s (1,372 k-points) and 2.2 min (2,916 k-points) on 16 vCPUs.", "r²SCAN single point (8 atoms, 864 k-points, spin-polarised): 43 s on 16 vCPUs (AMD EPYC).", "Together these used 59 vCPU-minutes."]}}